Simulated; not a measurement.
{"formula": "La3Zn3Ge2SbO14", "space_group": "P321", "property": "spin–orbit splittings at the band edges", "method": {"name": "r²SCAN with spin–orbit coupling", "program": "dft", "known_error": "In our tests on 11 semiconductors with no atom heavier than tellurium, r²SCAN's split-off energies were typically 5% under the measured ones (in Carrier and Wei, arXiv:cond-mat/0403409), while its gaps are usually too narrow, and its spin splittings have had only one test against measurement (Sakano et al., arXiv:1205.3005)."}, "notes": ["The bands, and so the gap, were made self-consistent with spin–orbit coupling, with no atom moved.", "The remaining notes are on the crystal's structure and ground state.", "The gap in r²SCAN is typically 20 to 30% too narrow, by our tests."], "structure": {"cell": {"a": 8.328, "c": 5.238}, "sites": [["La", "3e", 0.4213, 0, 0], ["Zn", "3f", 0.7633, 0, 0.5], ["Ge", "2d", "1/3", "2/3", 0.5502], ["Sb", "1a", 0, 0, 0], ["O", "2d", "1/3", "2/3", 0.2169], ["O", "6g", 0.0837, 0.2238, 0.2192], ["O", "6g", 0.1516, 0.6811, 0.6994]], "relaxed_in": "r²SCAN", "starting_structure": "a measured one from the Crystallography Open Database"}, "values": {"r²SCAN_gap_without_the_coupling_eV": 3.55, "r²SCAN_gap_with_the_coupling_eV": 3.55, "valence_top_at": "H", "conduction_bottom_at": "Γ", "valence_spin_splitting_meV": 0, "conduction_spin_splitting_meV": 0, "conduction_spin_splitting_coefficient_α_eV_Å": "under 0.05"}, "ground_state": {"method": "r²SCAN", "program": "dft", "energy_above_hull_meV_per_atom": 3, "magnetic_order": "none"}, "notes_on_the_results": {"notes": ["Without the coupling, neither edge is a threefold level that lies clear of the other bands, so no split-off energy is given.", "Spins at the valence edge: the band's two branches lie within 1 meV of each other. The edge is a valley away from the k-points at which time reversal makes them meet, so it has no linear coefficient.", "Spins at the conduction edge: the band's two branches lie within 1 meV of each other. Near Γ they have no splitting that is linear in k, or one with a coefficient under 0.05 eV Å.", "The remaining notes are on the crystal's structure and ground state.", "The crystal's relaxation began in space group C2 with 23 atoms in the primitive cell, and ended within 0.03 Å of the higher symmetry of space group P321."]}, "run_times": {"this_property": ["r²SCAN+SOC single point with band energies (23 atoms, 32 k-points, with a search for the band edges over many further k-points): 97 s on 16 vCPUs (AMD EPYC)."]}}